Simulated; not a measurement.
{"formula": "SrCu2P2", "space_group": "I4/mmm", "property": "optical response and colour of a metal", "method": {"name": "r²SCAN", "program": "dft", "known_error": "In our tests on 21 metals, its reflectance near 633 nm missed the measured one by 4 percentage points in the median, but by 19 to 28 in copper, TiN and AuAl₂, and in an earlier test by 38 in VN."}, "notes": ["The spectrum is that of independent particles, without local fields or spin–orbit coupling. The free electrons' damping isn't calculated, but taken as 0.1 eV. The transitions between bands are smeared by 0.1 eV, and their lifetimes, which would smooth peaks and dips, are left out.", "A reflectance is a flat surface's at normal incidence, and the colour is that of its mirror reflection in daylight. They and ε are means over polarisations. The film is free-standing and has that mean ε, and the sunlight is AM1.5G. The sphere is far smaller than the wavelength, and a value for a range is a mean over photon energy. The dip is the lowest clear local minimum from 390 to 750 nm, and its place is only rough.", "r²SCAN puts the filled d bands of Cu too high, so any transitions from them begin too low, in a true metal by some tenths of an eV.", "The lowest plasmon is taken as the first energy at which ε₁ rises through zero with an ε₂ under 2, or under 5 if that zero is sharp. The strongest peak of energy loss can lie far higher. Over 8 eV ε₁ often grazes zero, so the plasmon can be many eV wide, and another zero could have counted. Its energy hasn't been tested against measurement."], "caution": "The crystal's structure or ground state is in some doubt; see the notes after the results.", "structure": {"cell": {"a": 4.129, "c": 9.754}, "sites": [["Sr", "2a", 0, 0, 0], ["Cu", "4d", 0, 0.5, 0.25], ["P", "4e", 0, 0, 0.3775]], "relaxed_in": "r²SCAN", "starting_structure": "a calculated one from the Open Quantum Materials Database"}, "values": {"unscreened_plasma_energy_of_free_electrons_eV": 2.56, "polarisation_of_plasmon_and_onset": "none, as they are those of the mean ε", "lowest_plasmon_eV": 16.01, "interband_onset_eV": null, "reflectance_percent": {"450 nm": 43, "550 nm": 45, "633 nm": 43, "650 nm": 43}, "permittivity_at_633_nm": {"ε1": 6.9, "ε2": 13}, "dip_in_reflectance": {"wavelength_nm": 470, "reflectance_percent": 41}, "interband_ε2": {"0.5 eV": 7.2, "0.75 eV": 6.2, "1 eV": 8.2, "1.25 eV": 9.0, "1.5 eV": 17, "2 eV": 12, "3 eV": 14, "5 eV": 8.9}, "colour_CIELAB": {"L*": 72, "a*": -1, "b*": 2, "C*": 2}, "sunlight_absorbed_by_an_opaque_piece_percent": 58, "daylight_through_a_10_nm_film_percent": 34, "width_of_hyperbolic_range_eV": 0.07, "absorption_of_a_small_sphere_in_water_um2_per_um3": {"400 to 700 nm": 11, "700 to 1350 nm": 3.2}, "mean_interband_ε2_from_800_to_2500_nm": 8.9}, "ground_state": {"method": "r²SCAN", "program": "dft", "energy_above_hull_meV_per_atom": 23, "magnetic_order": "none"}, "notes_on_the_results": {"notes": ["The free electrons' plasma energy is 2.56 eV (2.6 across c and 2.5 along c). The mean ε₁ first rises through zero at 0.62 eV, but with an ε₂ of 8.4 that is too damped to count as a plasmon. The lowest zero that is sharp, or has little loss, is the plasmon at 16.01 eV.", "Up to 8 eV, the mean ε₂ of the transitions between bands has local peaks of 19 at 1.6 eV and 14 at 2.9 eV. It is already over 1 at 0.3 eV, the lowest energy that is looked at, so no onset is given. A clear window, in which it stays under 1 just above the plasmon, is looked for only where the plasmon lies under 5 eV.", "At 633 nm, by axis, ε is 12 + 5.8i across c and −4.0 + 26i along c. Depending on the polarisation, it reflects 34% across c and 61% along c, a contrast of 27 points.", "Between 0.5 and 5 eV, a small sphere of it in water absorbs with its most prominent peak at 0.71 eV, where its cross-section for each volume is 9.7 μm² per μm³ and ε is −2.5 + 5.2i for the polarisation that absorbs most. By 5 eV that cross-section has risen further, to 48. The sphere's plasmon needs ε₁ near −3.5 and a small ε₂.", "From 0.55 eV to 0.62 eV the crystal is hyperbolic: ε₁ is negative for one polarisation and positive for another, and in both larger in size than ε₂. The loss matters least at 0.57 eV, where ε is −11 + 9.4i across c and 12 + 9.8i along c. Its lower end is set by the positive ε₁, and just beyond it ε is 8.9 + 10i along c. Its upper end is set by the negative ε₁, and just beyond it ε is −7.0 + 7.1i across c.", "The remaining notes are on the crystal's structure and ground state.", "Learned potentials relaxed some other structures of this formula and put them higher, and DFT didn't calculate them, so one may still be lower."]}, "run_times": {"this_property": ["r²SCAN single point with independent-particle optics (5 atoms, 864 k-points, 61 bands, k·p interpolation between the k-points): 33 s on 4 vCPUs (AMD EPYC)."]}}